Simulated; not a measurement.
{"formula": "Ca4Ru6O19", "space_group": "I23", "property": "magnetic ground state among collinear orders", "method": {"name": "r²SCAN", "program": "dft", "known_error": "On insulators without a U in our tests, it told rightly whether a magnet has a net moment or is an antiferromagnet in 124 of 135, missed measured ordered moments by 0.4 μB on average, and gave an order to 9 of 22 that really have none. Its competing phases and elements may have used one too. Put on one zero, their energies agreed within 0.13 meV per atom in nine of ten, but about one magnetic run in fifty ended in another state."}, "notes": ["The moments are spins alone, and a site's is that within a sphere whose radius is about 0.4 of its atom's shortest bond. That holds only a third to three quarters of a 4d or 5d ion's spin.", "A label such as O3 counts that element's sites, in the structure's order."], "caution": "Some of these results are doubtful; see the notes after them.", "values": {"magnetic_order": "antiferromagnetic", "kind_of_order_is_decided_in_this_method": true, "net_moment_μB_per_formula_unit": 0.0, "site_moments_μB": {"Ru": [1.34, -1.34], "O3": [0.18, -0.18, 0.08, -0.08]}, "list_of_orders": [{"order": "spins opposed in all of the Ru–Ru pairs at 2.90 Å, half at 6.17 Å, all at 6.20 Å and all at 6.64 Å", "energy_meV_per_magnetic_atom": -121}, {"order": "the ground state's order (spins opposed in all of the Ru–Ru pairs at 2.90 Å, half at 6.17 Å, all at 6.20 Å and none at 6.64 Å)", "energy_meV_per_magnetic_atom": -120}, {"order": "spins opposed in 2/3 of the Ru–Ru pairs at 2.90 Å, half at 6.17 Å, 2/3 at 6.20 Å and 2/3 at 6.64 Å", "energy_meV_per_magnetic_atom": -93}, {"order": "spins opposed in 2/3 of the Ru–Ru pairs at 2.90 Å, half at 6.17 Å, 2/3 at 6.20 Å and half at 6.64 Å", "energy_meV_per_magnetic_atom": -93}, {"order": "parallel spins", "energy_meV_per_magnetic_atom": 0}]}, "structure": {"cell": {"a": 9.072}, "sites": [["Ca", "8c", 0.1437, 0.1437, 0.1437], ["Ru", "12e", 0.165, 0.5, 0], ["O", "2a", 0, 0, 0], ["O", "12d", 0.3622, 0, 0], ["O", "24f", 0.0095, 0.2846, 0.3288]], "relaxed_in": "r²SCAN", "starting_structure": "a calculated one from the Alexandria database"}, "ground_state": {"method": "r²SCAN", "program": "dft", "energy_above_hull_meV_per_atom": 60}, "notes_on_the_results": {"notes": ["By their coarse meshes of k-points, the list's energies can be several meV off.", "Spins are opposed in all of the Ru–Ru pairs at 2.99 Å and in half at 3.39 Å.", "This is the lowest state found from 13 collinear starts. The list's distances and energies, per Ru, are from rougher runs with fewer k-points, on the structure relaxed from parallel spins. With the two compared states relaxed and with the full k-points, this state lies 164 meV per Ru below parallel spins. The order that is lowest in the list has no final run to set against this one, so the pattern of the opposed spins is in doubt. The list leaves out further states, from −88 up. In the list, the state at 0 is a metal.", "In its magnetic order, a distortion shifts atoms by up to 0.02 Å, which is averaged out in the structure that is given. Before that averaging, Ru has 6 O at 1.89 to 1.97 Å.", "Without a U, the gap in r²SCAN of a compound with moments on an open d shell can be several times too narrow.", "The ground state leaves out spin–orbit coupling, which is strong on Ru, and can change or remove the moments, and with them the order and any gap."]}}